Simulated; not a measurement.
{"film": "amorphous In–Ga oxide (In:Ga = 2:1)", "defect": "one added H", "method": "Plane-wave PAW DFT in VASP 6.6.1, with the potentials In_d, Ga_d_GW, Zn, O and H, at 450 eV, in a periodic amorphous cell of about 72 metal atoms, made self-consistent at the one k-point (¼, ¼, ¼). Each run begins with a rough one in PBEsol, which in a charged cell gives a BRMIX warning, as it starts from neutral atoms. Every run is a single point at a structure that r²SCAN relaxed in our DFT code, in a cell that a learned potential had quenched. A defect's structure is a minimum from a search about one site. It needn't be the lowest there, nor its charge the stable one. The cell has one defect for about 100 O, and a uniform background cancels any charge. Its O are matched to the perfect film's by the least movement, which also names any vacant site, and a distance from the defect is from the nearest of that site and its H. The O K edge is the absorption of X-rays by one O's 1s electron, in the dipole approximation, as the mean of three polarisations. The cell is made self-consistent, without spin, with a whole 1s electron or half of one taken from that O and from the cell, in the meta-GGA r²SCAN or LAK. With that density held, the empty levels are found at four special k-points. A line's energy is its level, plus the cost in total energy of the whole hole in the same functional, plus one constant for each method, which puts crystalline ZnO's highest peak at 537.6 eV, the median of seven published spectra, which span 1.1 eV. Lines are Gaussians, 1 eV wide at half height, and there are no vibrations or excitations of a second electron. Everything is for 528 to 548 eV. The edge is where the cross-section first reaches 0.25 Mb, the mean energy is weighted by it, and a peak is a maximum that stands out by 3% of the highest. An initial-state shift is the depth of r²SCAN's 1s level with no hole, less the mean in the perfect cell. For that, the levels of the half of the atoms that lie furthest from the defect are aligned with the perfect cell's. The O is the hydroxyl's, or at a vacancy the one within 4 Å whose level the vacancy changes most, up or down. It's compared with the O at the same site of the perfect film. A film's spectrum would be the mean over all its O. The initial-state shifts aren't corrected for the charged defect's periodic images or background. In, Ga and Zn count as bonded to O within 2.65, 2.35 and 2.5 Å, and to H within 2.45, 2.2 and 2.25, and H to O within 1.3.", "film's_making": "The film is modelled by 8 cubic, periodic and stoichiometric cells of 180 atoms, with no surface and no hydrogen of their own. A learned potential cooled each from a melt, at 10 K/ps from 1,900 to 700 K, at no pressure. r²SCAN relaxed the cells to zero pressure, though a cube keeps a shear stress of about 1 GPa, and aged them: it put a vacancy (neutral, and +2) or a proton at each O, or a hydride beside each metal atom, relaxed, undid that and relaxed again, and kept any form that was over 0.04 eV lower with no O–O or metal–metal bond. A wider search can still find lower ones. A sputtered or ALD film isn't made so, and its structure may differ.", "known_errors": "At three sites in r²SCAN with a whole hole, a 3×3×3 mesh in place of the four k-points changed the cross-section by 1% on average, and moved the edge and peaks by at most 0.1 eV, though a faint peak can come or go. No larger cell was tried, and no second code has repeated a spectrum.", "lab_check": "Six measured peaks of crystalline β-Ga₂O₃, In₂O₃ and Mg(OH)₂ were compared with our nearest ones. On the scale that we had fixed beforehand, from the highest peaks of ZnO and MgO, r²SCAN's with a whole hole were 1.0 eV off on average, or 30% of the peaks' spacing, which misses our bar of 15%. That matched different peaks of MgO, so after seeing the spectra we set the scale here on ZnO alone. On it the miss is 0.5 eV (15%) with a whole hole in either functional, which is no fresh test. Half a hole does as well on the oxides, but gives no separate first peak in the hydroxide. The heights weren't checked, and we found no measured spectrum of a film like these or of a defect.", "series": "O K edges: added H atoms in amorphous In–Ga oxide (In:Ga = 2:1)", "cell": {"name": "cell 5, site 170", "atoms_with_no_defect": "In48 Ga24 O108", "side_Å": 13.2, "film's_density_g/cm³": 6.44}, "charge": "+1", "hydrogen_is": "a hydroxyl", "atoms_within_4_Å_of_the_defect_or_described_below,_by_their_numbers_in_this_cell,_xyz_in_Å": "H 180: 0.00 0.00 0.00; O 119: 0.59 -0.42 -0.68; O 95: -0.40 0.80 1.49; Ga 70: 2.14 0.61 -0.19; O 178: -2.22 0.40 -0.86; Ga 50: 0.49 -2.41 0.16; O 109: 0.64 -1.70 1.85; In 3: -1.14 -1.06 -2.16; O 151: -1.25 -2.39 -0.55; In 38: -2.47 0.34 1.21; Ga 68: 0.83 -0.05 2.72; O 163: 1.58 2.32 -0.54; O 170: 2.40 0.36 1.67; In 21: 0.07 2.78 0.98; O 139: 1.84 -2.86 -1.10; O 153: -2.60 -1.50 2.17; O 91: 3.59 -0.08 -1.07; In 44: -2.60 2.33 -1.60; O 83: -1.16 3.68 -0.48", "about_this_form": ["A wider search in r²SCAN has since found a lower form at this site and charge."], "O": "atom 119", "is": "a hydroxyl's O", "neighbours_(and_how_many_O_each_metal_has)": "Ga at 1.92 Å (4 O), Ga at 2.17 Å (5 O), In at 2.37 Å (6 O); H at 0.994 Å", "from_the_defect_Å": 0.99, "in_the_perfect_film": "Ga at 1.82 Å (4 O), Ga at 1.94 Å (5 O), In at 2.16 Å (6 O)", "moved_from_there_Å": 0.24, "initial-state_shift_in_r²SCAN_eV": 0.97, "of_which_the_change_from_the_perfect_film_eV": 1.48, "absorption_in_the_perfect_film": {"cross-section_in_Mb_at_every_0.5_eV_from_528_eV": {"r²SCAN, whole hole": "0.00 0.00 0.00 0.00 0.00 0.01 0.04 0.09 0.18 0.33 0.54 0.75 0.89 1.03 0.91 0.70 0.70 0.69 0.70 0.81 0.96 0.97 0.86 0.78 0.69 0.59 0.52 0.45 0.40 0.36 0.34 0.33 0.34 0.35 0.35 0.35 0.38 0.39 0.35 0.32 0.31", "r²SCAN, half a hole": "0.00 0.00 0.00 0.00 0.01 0.03 0.07 0.12 0.19 0.30 0.44 0.55 0.71 0.94 0.95 0.88 0.83 0.73 0.72 0.88 1.04 1.08 1.10 1.03 0.96 0.92 0.77 0.61 0.52 0.47 0.44 0.42 0.42 0.42 0.42 0.46 0.47 0.43 0.39 0.38 0.34", "LAK, whole hole": "0.00 0.00 0.00 0.00 0.00 0.01 0.04 0.09 0.19 0.34 0.55 0.75 0.88 1.00 0.89 0.71 0.69 0.65 0.67 0.79 0.94 0.93 0.82 0.75 0.66 0.57 0.51 0.45 0.39 0.35 0.34 0.33 0.34 0.35 0.34 0.35 0.38 0.38 0.35 0.31 0.30"}, "peaks_in_eV_(and_Mb)": {"r²SCAN, whole hole": "534.5 (1.03), 538.2 (0.99), 546.3 (0.39)", "r²SCAN, half a hole": "534.7 (0.97), 538.9 (1.10), 545.8 (0.47)", "LAK, whole hole": "534.5 (1.00), 538.2 (0.96), 546.3 (0.39)"}, "edge_eV": {"r²SCAN, whole hole": 532.26, "r²SCAN, half a hole": 532.31, "LAK, whole hole": 532.22}, "mean_energy_eV": {"r²SCAN, whole hole": 538.75, "r²SCAN, half a hole": 539.15, "LAK, whole hole": 538.72}}, "absorption_with_the_defect": {"cross-section_in_Mb_at_every_0.5_eV_from_528_eV": {"r²SCAN, whole hole": "0.00 0.00 0.00 0.00 0.00 0.00 0.00 0.00 0.00 0.02 0.05 0.12 0.26 0.46 0.67 0.77 0.93 1.15 1.29 1.29 1.22 1.19 1.31 1.38 1.11 0.71 0.58 0.59 0.56 0.51 0.44 0.37 0.33 0.32 0.31 0.30 0.30 0.32 0.33 0.34 0.37", "r²SCAN, half a hole": "0.00 0.00 0.00 0.00 0.00 0.00 0.00 0.00 0.01 0.03 0.07 0.14 0.23 0.38 0.50 0.58 0.77 0.89 0.87 0.89 0.92 0.96 1.13 1.56 1.78 1.45 1.17 1.02 0.93 0.79 0.63 0.52 0.47 0.45 0.41 0.38 0.38 0.39 0.41 0.44 0.46", "LAK, whole hole": "0.00 0.00 0.00 0.00 0.00 0.00 0.00 0.00 0.00 0.01 0.04 0.11 0.24 0.42 0.64 0.76 0.89 1.15 1.33 1.33 1.19 1.12 1.22 1.33 1.12 0.74 0.56 0.56 0.55 0.51 0.46 0.39 0.34 0.32 0.32 0.31 0.30 0.31 0.33 0.34 0.36"}, "peaks_in_eV_(and_Mb)": {"r²SCAN, whole hole": "537.2 (1.31), 539.4 (1.39)", "r²SCAN, half a hole": "539.9 (1.79)", "LAK, whole hole": "537.2 (1.35), 539.4 (1.33)"}, "edge_eV": {"r²SCAN, whole hole": 533.97, "r²SCAN, half a hole": 534.08, "LAK, whole hole": 534.03}, "mean_energy_eV": {"r²SCAN, whole hole": 539.49, "r²SCAN, half a hole": 540.25, "LAK, whole hole": 539.53}}, "change_from_the_perfect_film_eV": {"edge": {"r²SCAN, whole hole": 1.71, "r²SCAN, half a hole": 1.76, "LAK, whole hole": 1.8}, "mean energy": {"r²SCAN, whole hole": 0.74, "r²SCAN, half a hole": 1.09, "LAK, whole hole": 0.8}}, "run_times": ["r²SCAN ground state, with core levels and field gradients, in VASP, 2 runs (180 to 181 atoms): 571 to 672 s each on 16 vCPUs (AMD EPYC, Intel Xeon).", "r²SCAN single point with a core hole, and its absorption at that density, in VASP, 2 runs (180 to 181 atoms): 1,577 to 4,349 s each on 16 vCPUs (AMD EPYC).", "r²SCAN single point with half a core hole, and its absorption at that density, in VASP, 2 runs (180 to 181 atoms): 3,197 to 3,727 s each on 16 vCPUs (AMD EPYC).", "LAK single point with a core hole, and its absorption at that density, in VASP, 2 runs (180 to 181 atoms): 3,605 to 3,624 s each on 16 vCPUs (AMD EPYC).", "LAK ground state, with core levels and field gradients, in VASP, 2 runs (180 to 181 atoms): 882 to 1,125 s each on 16 vCPUs (AMD EPYC, Intel Xeon)."]}